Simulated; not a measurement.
{"formula": "Bi5Fe2O12", "space_group": "C2/m", "property": "a calculation that gave no result", "of": {"calculation": "the vibrations' shifts with pressure"}, "method": {"name": "the vibrations' shifts with pressure, for the crystal as relaxed in r²SCAN+U (U = 2.5 eV on Fe)", "program": "dft"}, "notes": ["The remaining notes are on the crystal's structure and ground state.", "In our tests on oxides, the gap in r²SCAN with a U missed measured ones by 0.5 eV on average, and was about as often too wide as too narrow.", "r²SCAN+U can choose the wrong magnetic order, or give one to a crystal that really has none."], "caution": "The crystal's structure or ground state is in some doubt; see the notes after the results.", "structure": {"cell": {"a": 12.534, "b": 6.088, "c": 7.127, "beta": 107.97}, "sites": [["Bi", "2a", 0, 0, 0], ["Bi", "4i", 0.3167, 0, 0.6625], ["Bi", "4i", 0.3122, 0, 0.1509], ["Fe", "4h", 0, 0.2348, 0.5], ["O", "4i", -0.0008, 0, 0.3053], ["O", "4i", 0.5008, 0, 0.6868], ["O", "8j", 0.1326, 0.2349, 0.0722], ["O", "8j", 0.1665, 0.2698, 0.5896]], "relaxed_in": "r²SCAN+U (U = 2.5 eV on Fe)", "starting_structure": "a calculated one from the Alexandria database"}, "ground_state": {"method": "r²SCAN+U", "program": "dft", "energy_above_hull_meV_per_atom": 56, "magnetic_order": "antiferromagnetic"}, "notes_on_the_results": {"notes": ["It was stopped before it finished.", "The remaining notes are on the crystal's structure and ground state.", "In its magnetic order, a distortion shifts atoms by up to 0.06 Å, which is averaged out in the structure that is given.", "The ground state's band edges weren't searched for again with spin–orbit coupling, so its gap with that may be too wide."]}, "run_times": {"this_calculation": ["r²SCAN+U relaxation in a fixed cell, 9 runs (76 atoms, 45 k-points, spin-polarised): from 80 s (1 step) to 5.3 min (8 steps) on 16 vCPUs (AMD EPYC), summing to 32 min.", "r²SCAN+U finite-difference Γ-point phonons with their ground state, unfinished (76 atoms, 45 k-points, spin-polarised): 20 h on 16 vCPUs (AMD EPYC).", "Together these used 329 vCPU-hours."]}}